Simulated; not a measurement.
{"material": "amorphous B₆₁H₃₃C₆ at 1.911 g/cm³", "family": "covalent amorphous films", "design": {"base": "B", "second": "H", "second_percent": 33, "third": "C", "third_percent": 6, "fourth": null, "fourth_percent": 0, "packing": 92}, "nominal_atomic_percent": {"B": 61.0, "C": 6.0, "H": 33.0}, "method": "One cell of this glass, which learned potentials quenched from the melt and DFT then relaxed. One cell's values scatter about the glass's. Springs hindered gas molecules from forming while it was hot, and where there is Si they also hinder any O from bonding to C or H. The density is an input. So fast a quench leaves far more dangling bonds than a real film has, and the composition may really crystallise or unmix. VASP then calculated the cells in r²SCAN+rVV10 at one k-point, without spin. A cell counts as relaxed if no force is over 0.15 eV/Å. A learned potential proposes how the ions follow a strain or a field, and directions in which it slides are pinned. That can leave one cell's modulus a fifth too high. The moduli are Voigt's averages, an upper bound. Neighbours are counted within 0.4 Å of the sum of their covalent radii but not across four-membered rings, and their means are over the atoms other than hydrogen. The mean bond length averages each kind of bond's median, and leaves out bonds to hydrogen. The formation energy is from the elements' crystals and molecules, whose runs had their own cutoff and k-meshes, with no correction. The electrons' responses are plain r²SCAN's. The spectrum is of independent electrons on a finer mesh, with the empty bands raised by HSE06's shift. The index is at 633 nm, from ε∞ in a finite field, with that spectrum's dispersion. A defect's absorption can pull a cell's index below √ε∞.", "check_against_measurements": {"summary": "Against measurements on deposited films, at their measured densities, this method's mean error, and its root-mean-square error in a change, were: Young's modulus 15% high and 31% (9 cases, and 4 with no value); index 31% high and 76% (10 cases, and 7 with no value); dielectric constant κ 4% low and 23% (13 cases, and 1 with no value). Over amorphous materials of all sorts, they were 1% high and 2% for 50 bond lengths, and 1% high and 13% for 53 coordination numbers. The index did no better than predicting no change. No formation energy or thermal conductivity was compared.", "properties": {"Young's modulus": {"bar": "missed, with an error in a change of 31%, against a bar of 22% and 143% for predicting no change", "least_change_taken_as_resolved": "37%"}, "dielectric constant κ": {"bar": "missed, with an error in a change of 23%, against a bar of 15% and 40% for predicting no change", "least_change_taken_as_resolved": "27%"}, "mean bond length": {"bar": "missed, with an error in a change of 2.7% among films, against a bar of 2% and 22% for predicting no change", "least_change_taken_as_resolved": "4%"}, "mean coordination number": {"bar": "missed, with an error in a change of 13% (15% among films), against a bar of 10% and 69% for predicting no change", "least_change_taken_as_resolved": "17%"}}, "failed": {"refractive index": "an error in a change of 76%, against a bar of 3.5% and 18% for predicting no change"}}, "caution": "Some of these results are doubtful; see the notes after them.", "atoms_in_the_cell": {"B": 79, "C": 7, "H": 43}, "density_g_per_cm3": 1.911, "youngs_modulus_gpa": 189.383, "mean_coordination": 5.872, "mean_bond_length_angstrom": 1.751, "formation_energy_ev_per_atom": 0.107, "pressure_gpa": 8.583, "bulk_modulus_gpa": 111.203, "shear_modulus_gpa": 77.861, "electronic_dielectric_constant": 7.861, "hse06_gap_between_levels_at_gamma_ev": 1.279, "failures": [], "structure_from_the_learned_potential": {"cubic_cell_side_angstrom": 9.483, "positions_angstrom": {"B": [[8.465, 6.989, 9.383], [2.682, 3.004, 4.656], [4.432, 2.367, 8.479], [9.291, 0.323, 0.442], [3.584, 1.53, 4.417], [0.299, 1.271, 6.704], [3.923, 6.746, 2.873], [5.109, 2.923, 6.989], [0.854, 4.558, 0.545], [1.956, 8.925, 2.684], [5.129, 3.928, 8.534], [5.505, 1.168, 9.2], [3.073, 6.239, 4.282], [8.305, 5.315, 3.687], [6.353, 5.918, 1.879], [2.191, 6.161, 2.762], [2.74, 2.604, 8.371], [0.146, 4.544, 2.037], [1.278, 0.543, 1.453], [3.501, 4.341, 8.366], [2.898, 8.949, 4.173], [7.403, 5.634, 0.216], [3.689, 2.736, 2.027], [5.415, 1.312, 7.445], [1.186, 1.164, 3.018], [6.307, 2.038, 3.213], [2.467, 7.581, 5.147], [7.928, 4.476, 1.445], [5.36, 2.874, 2.024], [8.079, 8.415, 0.894], [6.706, 4.331, 8.967], [2.918, 6.893, 0.082], [0.273, 0.211, 4.724], [1.999, 4.734, 1.905], [4.579, 4.298, 2.814], [9.122, 1.493, 3.743], [6.995, 1.01, 8.133], [2.573, 2.083, 3.201], [6.749, 9.085, 2.111], [1.749, 1.309, 7.686], [7.611, 1.021, 2.92], [3.435, 5.833, 1.323], [1.27, 2.469, 8.871], [9.039, 5.648, 0.818], [8.448, 1.967, 7.4], [5.788, 2.837, 0.393], [0.149, 1.181, 8.473], [1.402, 6.563, 4.248], [9.099, 7.205, 1.68], [2.781, 3.742, 3.033], [1.023, 7.421, 2.668], [6.799, 7.172, 0.609], [5.334, 4.332, 4.519], [9.142, 2.795, 8.842], [3.674, 4.34, 4.399], [7.361, 8.341, 3.674], [8.59, 6.957, 3.348], [6.332, 4.087, 7.314], [7.966, 3.655, 7.812], [7.451, 7.498, 2.207], [2.433, 5.127, 0.138], [2.648, 7.53, 1.777], [1.771, 4.068, 8.395], [9.132, 3.097, 1.17], [6.844, 2.443, 6.848], [4.604, 1.421, 2.795], [8.889, 8.203, 4.604], [1.232, 8.343, 4.162], [8.108, 0.256, 4.458], [5.235, 1.44, 4.445], [9.272, 1.543, 1.888], [3.781, 8.491, 2.684], [6.123, 2.846, 4.699], [4.454, 2.972, 5.394], [7.662, 3.07, 0.221], [6.251, 3.742, 3.23], [5.053, 9.416, 2.089], [7.766, 0.668, 1.182], [4.028, 7.689, 4.312]], "C": [[7.167, 4.836, 2.734], [6.416, 7.208, 6.682], [6.981, 1.603, 0.162], [3.989, 7.161, 8.457], [4.776, 5.684, 2.051], [9.17, 7.289, 8.016], [2.575, 0.018, 7.755]], "H": [[7.114, 2.555, 5.538], [2.178, 7.845, 0.419], [5.565, 0.457, 4.987], [1.851, 6.32, 9.135], [8.718, 8.126, 7.5], [3.322, 9.378, 6.988], [3.296, 2.68, 0.922], [2.169, 0.96, 0.811], [7.462, 0.54, 5.39], [3.124, 0.053, 8.689], [2.325, 7.567, 6.301], [5.815, 7.62, 0.191], [5.003, 0.435, 6.793], [4.758, 6.408, 8.541], [7.132, 6.735, 6.02], [1.954, 8.62, 7.748], [8.652, 4.522, 7.37], [6.483, 8.003, 4.368], [1.74, 3.152, 5.346], [6.408, 4.959, 6.555], [0.463, 0.179, 6.046], [5.437, 6.797, 6.485], [8.796, 7.687, 5.651], [6.678, 6.999, 7.709], [0.729, 5.823, 4.863], [5.001, 0.24, 0.404], [3.305, 5.333, 5.159], [1.35, 1.928, 6.48], [4.997, 7.853, 4.93], [0.749, 8.999, 0.788], [4.47, 8.125, 8.49], [8.436, 4.794, 4.76], [9.163, 6.43, 7.348], [3.48, 4.829, 7.278], [0.727, 7.552, 8.169], [7.322, 9.379, 7.945], [6.407, 8.279, 6.51], [3.556, 7.052, 7.47], [5.72, 5.359, 4.943], [3.12, 0.467, 5.006], [9.057, 2.575, 4.228], [1.244, 4.588, 7.465], [0.106, 4.538, 3.287]]}}, "structure_relaxed_by_dft": {"cubic_cell_side_angstrom": 9.483, "positions_angstrom": {"B": [[8.529, 7.02, 9.339], [2.613, 3.085, 4.674], [4.408, 2.302, 8.495], [9.291, 0.259, 0.432], [3.592, 1.579, 4.332], [0.246, 1.234, 6.703], [3.914, 6.752, 2.938], [5.082, 2.905, 7.019], [0.995, 4.622, 0.41], [1.937, 8.931, 2.713], [5.069, 3.893, 8.54], [5.456, 1.087, 9.193], [3.063, 6.233, 4.335], [8.413, 5.202, 3.524], [6.313, 5.981, 1.908], [2.196, 6.137, 2.789], [2.754, 2.691, 8.315], [0.2, 4.438, 1.834], [1.267, 0.542, 1.495], [3.548, 4.541, 8.31], [2.862, 8.993, 4.212], [7.454, 5.618, 0.15], [3.643, 2.671, 2.069], [5.37, 1.26, 7.45], [1.127, 1.166, 3.059], [6.346, 2.086, 3.215], [2.436, 7.584, 5.198], [7.962, 4.386, 1.369], [5.326, 2.88, 2.03], [8.08, 8.4, 0.883], [6.678, 4.271, 9.046], [2.974, 7.02, 0.11], [0.202, 0.166, 4.778], [2.057, 4.751, 1.859], [4.587, 4.32, 2.856], [9.06, 1.446, 3.81], [6.929, 0.914, 8.128], [2.438, 2.159, 3.278], [6.774, 9.057, 2.2], [1.74, 1.383, 7.694], [7.622, 1.072, 2.892], [3.448, 5.913, 1.351], [1.23, 2.659, 8.789], [9.081, 5.618, 0.712], [8.402, 1.863, 7.443], [5.723, 2.791, 0.393], [0.128, 1.147, 8.488], [1.378, 6.538, 4.277], [9.126, 7.183, 1.617], [2.75, 3.764, 3.038], [1.023, 7.406, 2.683], [6.832, 7.158, 0.509], [5.344, 4.378, 4.537], [9.088, 2.751, 8.778], [3.693, 4.353, 4.435], [7.391, 8.111, 3.685], [8.627, 6.841, 3.244], [6.328, 4.087, 7.357], [7.938, 3.624, 7.825], [7.485, 7.48, 2.144], [2.512, 5.244, 0.099], [2.65, 7.542, 1.814], [1.879, 4.204, 8.313], [9.015, 2.99, 1.183], [6.827, 2.401, 6.888], [4.723, 1.427, 2.806], [8.866, 8.135, 4.625], [1.202, 8.324, 4.183], [8.001, 0.167, 4.406], [5.233, 1.494, 4.459], [9.204, 1.489, 1.934], [3.758, 8.498, 2.754], [6.169, 2.879, 4.715], [4.485, 3.019, 5.419], [7.623, 2.976, 0.19], [6.247, 3.783, 3.227], [5.061, 9.389, 2.213], [7.724, 0.626, 1.205], [3.996, 7.711, 4.379]], "C": [[7.157, 4.828, 2.594], [6.435, 7.212, 6.68], [6.936, 1.527, 0.164], [4.039, 7.297, 8.477], [4.78, 5.733, 2.11], [9.202, 7.247, 7.942], [2.535, 0.06, 7.762]], "H": [[7.155, 2.571, 5.549], [2.163, 7.925, 0.386], [5.528, 0.503, 5.014], [1.898, 6.388, 9.197], [8.883, 8.178, 7.477], [3.279, 9.395, 6.992], [3.226, 2.561, 0.974], [2.152, 1.003, 0.867], [7.353, 0.45, 5.344], [3.084, 0.082, 8.701], [2.283, 7.56, 6.354], [5.862, 7.655, 0.116], [4.951, 0.41, 6.759], [4.781, 6.509, 8.509], [7.169, 6.683, 6.085], [1.874, 8.686, 7.775], [8.651, 4.459, 7.35], [6.566, 7.63, 4.367], [1.742, 3.23, 5.46], [6.403, 4.968, 6.607], [0.488, 0.102, 6.083], [5.457, 6.792, 6.491], [8.828, 7.578, 5.652], [6.661, 7.085, 7.727], [0.71, 5.799, 4.905], [4.982, 0.154, 0.358], [3.277, 5.33, 5.224], [1.245, 1.936, 6.441], [4.965, 7.891, 4.996], [0.808, 9.018, 0.804], [4.554, 8.247, 8.517], [8.476, 4.606, 4.571], [8.976, 6.42, 7.268], [3.556, 5.071, 7.225], [0.804, 7.271, 8.024], [7.281, 9.282, 7.948], [6.441, 8.27, 6.434], [3.565, 7.234, 7.503], [5.732, 5.415, 4.946], [3.126, 0.492, 5.015], [9.0, 2.504, 4.348], [1.238, 4.71, 7.433], [0.151, 4.559, 3.097]]}}, "notes_on_the_results": {"known_limit": "A later test found that the cells of amorphous B₆₁H₃₃C₆ at 1.911 g/cm³ (a packing of 92) have partly unmixed. On average, B is 83% of the atoms in a cell's richer half and 39% in the other, where a random mix would give about 68% and 54%. The means over the cells may therefore depend on their size, and needn't be a uniform film's. "}, "run_times": ["melt and quenches on learned NEPs in LAMMPS, and an anneal on PET-MAD-S 1.6, 6 runs (129 to 132 atoms): 10,218 to 10,458 s each on 4 vCPUs (AMD EPYC).", "r²SCAN+rVV10 relaxation in VASP, 6 runs (129 to 132 atoms): 537 to 999 s each on 16 vCPUs (AMD EPYC, Intel Xeon).", "r²SCAN response to a field in VASP, with no result, 2 runs: 2,227 to 2,982 s each on 16 vCPUs (AMD EPYC).", "r²SCAN+rVV10 elastic constants in VASP, with no result, 2 runs: 441 to 586 s each on 16 vCPUs (AMD EPYC, Intel Xeon).", "HSE06 levels in VASP, 4 runs (129 to 132 atoms): 34 to 126 s each on 16 vCPUs (AMD EPYC, Intel Xeon).", "r²SCAN optical spectrum in VASP, 4 runs (129 to 132 atoms): 146 to 281 s each on 16 vCPUs (AMD EPYC, Intel Xeon).", "r²SCAN+rVV10 elastic constants in VASP, 4 runs (129 to 132 atoms): 1,118 to 3,792 s each on 16 vCPUs (AMD EPYC).", "r²SCAN response to a field in VASP, 2 runs (129 to 132 atoms): 360 to 1,149 s each on 16 vCPUs (AMD EPYC, Intel Xeon).", "r²SCAN+rVV10 force constants in VASP, 2 runs (129 to 132 atoms): 632 to 667 s each on 16 vCPUs (AMD EPYC)."]}